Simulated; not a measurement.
{"formula": "Mg3Au2Zn", "space_group": "P4/mmm", "property": "optical response and colour of a metal", "method": {"name": "r²SCAN", "program": "dft", "known_error": "In our tests on 21 metals, its reflectance near 633 nm missed the measured one by 4 percentage points in the median, but by 19 to 28 in copper, TiN and AuAl₂, and in an earlier test by 38 in VN."}, "notes": ["The spectrum is that of independent particles, without local fields or spin–orbit coupling. The free electrons' damping isn't calculated, but taken as 0.1 eV. The transitions between bands are smeared by 0.1 eV, and their lifetimes, which would smooth peaks and dips, are left out.", "A reflectance is a flat surface's at normal incidence, and the colour is that of its mirror reflection in daylight. They and ε are means over polarisations. The film is free-standing and has that mean ε, and the sunlight is AM1.5G. The sphere is far smaller than the wavelength, and a value for a range is a mean over photon energy.", "r²SCAN puts the filled d bands of Au too high, so any transitions from them begin too low, in a true metal by some tenths of an eV.", "The lowest plasmon is taken as the first energy at which ε₁ rises through zero with an ε₂ under 2, or under 5 if that zero is sharp. The strongest peak of energy loss can lie far higher. Over 8 eV ε₁ often grazes zero, so the plasmon can be many eV wide, and another zero could have counted. Its energy hasn't been tested against measurement."], "caution": "The crystal's structure or ground state is in some doubt; see the notes after the results.", "values": {"unscreened_plasma_energy_of_free_electrons_eV": 7.89, "least_unscreened_plasma_energy_over_polarisations_eV": 7.24, "polarisation_of_plasmon_and_onset": "across c", "lowest_plasmon_eV": 8.58, "interband_onset_eV": null, "reflectance_percent": {"450 nm": 86, "550 nm": 89, "633 nm": 89, "650 nm": 89}, "permittivity_at_633_nm": {"ε1": -32, "ε2": 12}, "interband_ε2": {"0.5 eV": 90, "0.75 eV": 57, "1 eV": 54, "1.25 eV": 49, "1.5 eV": 35, "2 eV": 10, "3 eV": 3.4, "5 eV": 2.7}, "plasmonic_quality_−ε1/ε2_at_633_nm": 2.8, "colour_CIELAB": {"L*": 95, "a*": 0, "b*": 1, "C*": 1}, "sunlight_absorbed_by_an_opaque_piece_percent": 13, "daylight_through_a_10_nm_film_percent": 23, "width_of_hyperbolic_range_eV": 0.0, "absorption_of_a_small_sphere_in_water_um2_per_um3": {"400 to 700 nm": 6.8, "700 to 1350 nm": 1.5}, "mean_interband_ε2_from_800_to_2500_nm": 55}, "structure": {"cell": {"a": 3.312, "c": 9.543}, "sites": [["Mg", "1a", 0, 0, 0], ["Mg", "2g", 0, 0, 0.3302], ["Au", "2h", 0.5, 0.5, 0.1693], ["Zn", "1d", 0.5, 0.5, 0.5]], "relaxed_in": "r²SCAN", "starting_structure": "a calculated one from the Alexandria database"}, "ground_state": {"method": "r²SCAN", "program": "dft", "energy_above_hull_meV_per_atom": 36, "magnetic_order": "none"}, "notes_on_the_results": {"notes": ["The free electrons' plasma energy is 7.89 eV (8.2 across c and 7.2 along c). The plasmon is given for light polarised across c, where the crystal conducts best. With the transitions between bands, the lowest plasmon lies at 8.58 eV, where that polarisation's ε₁ rises through zero and ε₂, with the free electrons' part, is 1.7.", "Up to 8 eV, the mean ε₂ of the transitions between bands has a local peak of 2.9 at 4.8 eV. For light polarised across c, the ε₂ of the transitions between bands is already over 1 at 0.3 eV, the lowest energy that is looked at, so no onset is given. A clear window, in which it stays under 1 just above the plasmon, is looked for only where the plasmon lies under 5 eV.", "Between 0.5 and 5 eV, a small sphere of it in water absorbs with its most prominent peak at 4.28 eV, where its cross-section for each volume is 214 μm² per μm³ and ε is −3.7 + 2.1i. The sphere's plasmon needs ε₁ near −3.5 and a small ε₂.", "The remaining notes are on the crystal's structure and ground state.", "Another structure of this formula, one from Alexandria in space group Cmmm, lies 8 meV per atom below the crystal."]}, "run_times": {"this_property": ["r²SCAN single point with independent-particle optics (6 atoms, 588 k-points, 147-point k-mesh for the optics, 74 bands, k·p interpolation between the k-points): 36 s on 4 vCPUs (AMD EPYC)."]}}